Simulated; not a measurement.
{"formula": "Zn2SnO4", "space_group": "Cmmm", "property": "Seebeck coefficient against doping and temperature", "of": {"carriers": "holes"}, "method": {"name": "Boltzmann equation at a constant relaxation time, on r²SCAN's bands with spin–orbit coupling", "program": "The DFT code and BoltzTraP2 26.3.1"}, "notes": ["BoltzTraP2 interpolated the bands from 314 k-points that symmetry leaves distinct, and misses further points near the edges by about 1 meV.", "Each mass is that of one parabolic band with as many holes and the same conductivity or Seebeck coefficient.", "While one sign of carrier conducts, the coefficient depends on how the relaxation time changes with energy, and not on its length. The second set of values has scattering in proportion to the density of states, which in doped crystals missed measurements by more, nearly always falling short, and sometimes had the wrong sign.", "Doping only moves the Fermi level in the static crystal's bands, which is crude at 10²¹ per cm³. Phonon drag and polarons are left out, and whether the crystal can be so doped or so heated isn't calculated.", "The remaining notes are on the crystal's structure and ground state.", "The gap of an oxide of Zn, Cd, In or tetravalent Sn in r²SCAN is often half the real one."], "caution": "Some of these results are doubtful; see the notes after them.", "structure": {"cell": {"a": 5.701, "b": 8.912, "c": 3.222}, "sites": [["Zn", "4i", 0, 0.163, 0], ["Sn", "2c", 0.5, 0, 0.5], ["O", "4g", 0.2533, 0, 0], ["O", "4j", 0, 0.2759, 0.5]], "relaxed_in": "r²SCAN", "starting_structure": "a guess, made by putting other elements into another crystal's structure, and relaxing or resizing it with learned potentials"}, "values": {"net_doping_per_cm3": [1e+18, 1e+19, 1e+20, 1e+21], "seebeck_coefficient_microvolt_per_K": {"300 K": [744, 546, 348, 156], "600 K": [808, 609, 411, 213], "900 K": [814, 638, 440, 241]}, "seebeck_coefficient_with_scattering_by_density_of_states_microvolt_per_K": {"300 K": [718, 520, 324, 142], "600 K": [795, 597, 399, 205], "900 K": [-254, 605, 434, 236]}, "seebeck_coefficient_by_axis_microvolt_per_K": {"a": {"300 K": [745, 547, 349, 157], "600 K": [809, 611, 412, 215], "900 K": [830, 640, 441, 242]}, "b": {"300 K": [726, 527, 330, 144], "600 K": [796, 598, 400, 205], "900 K": [569, 632, 437, 240]}, "c": {"300 K": [747, 549, 350, 148], "600 K": [788, 590, 391, 189], "900 K": [695, 621, 424, 226]}}, "conductivity_over_relaxation_time_1e18_per_ohm_m_s": {"300 K": [0.011, 0.11, 1.1, 11], "600 K": [0.011, 0.11, 1.1, 11], "900 K": [0.01, 0.1, 1.0, 10]}, "conductivity_over_relaxation_time_by_axis_1e18_per_ohm_m_s": {"a": {"300 K": [0.029, 0.29, 2.9, 30], "600 K": [0.029, 0.29, 2.9, 29], "900 K": [0.028, 0.28, 2.8, 28]}, "b": {"300 K": [0.00097, 0.0097, 0.096, 0.88], "600 K": [0.00085, 0.0085, 0.085, 0.82], "900 K": [0.00092, 0.0079, 0.079, 0.77]}, "c": {"300 K": [0.002, 0.02, 0.21, 2.1], "600 K": [0.0019, 0.019, 0.19, 1.8], "900 K": [0.0018, 0.016, 0.16, 1.6]}}, "undoped_seebeck_coefficient_microvolt_per_K": {"900 K": -584}, "undoped_seebeck_coefficient_with_scattering_by_density_of_states_microvolt_per_K": {"900 K": -676}, "undoped_seebeck_coefficient_by_axis_microvolt_per_K": {"a": {"900 K": -376}, "b": {"900 K": -722}, "c": {"900 K": -708}}, "undoped_conductivity_over_relaxation_time_1e18_per_ohm_m_s": {"900 K": 0.0042}, "undoped_conductivity_over_relaxation_time_by_axis_1e18_per_ohm_m_s": {"a": {"900 K": 0.0048}, "b": {"900 K": 0.004}, "c": {"900 K": 0.0037}}, "undoped_carriers_of_each_sign_per_cm3": {"900 K": 3.3e+16}, "fermi_level_below_the_valence_band_top_eV": {"300 K": [-0.16, -0.1, -0.04, 0.04], "600 K": [-0.37, -0.25, -0.13, 0.0], "900 K": [-0.6, -0.42, -0.24, -0.04]}, "conductivity_mass_in_electron_masses": {"300 K": [2.6, 2.6, 2.6, 2.6], "600 K": [2.6, 2.6, 2.6, 2.6], "900 K": [2.8, 2.8, 2.8, 2.8]}, "seebeck_mass_in_electron_masses": {"300 K": [7.0, 7.0, 6.9, 6.5], "600 K": [5.7, 5.7, 5.7, 5.4], "900 K": [4.8, 4.8, 4.7, 4.5]}, "highest_power_factor_over_relaxation_time_1e10_W_per_m_K2_s": {"300 K": 27, "600 K": 48, "900 K": 59}, "doping_at_that_power_factor_per_cm3": {"300 K": 1e+21, "600 K": 1e+21, "900 K": 1e+21}, "seebeck_coefficient_at_that_power_factor_microvolt_per_K": {"300 K": 156, "600 K": 213, "900 K": 241}, "gap_of_these_bands_eV": 1.33}, "ground_state": {"method": "r²SCAN", "program": "dft", "energy_above_hull_meV_per_atom": 51, "magnetic_order": "none"}, "notes_on_the_results": {"notes": ["The undoped crystal's own electrons and holes change the coefficient by 10 μV/K or more up to 10¹⁸ per cm³ at 900 K, and the second set's often at heavier doping and lower temperature too. Those values hang on the gap, and on giving electrons and holes the same relaxation time. r²SCAN usually makes a gap too narrow. HSE06 gives these bands a gap of 2.49 eV.", "The bands have a gap of 1.33 eV, against a gap of 1.33 eV without spin–orbit coupling.", "Within 0.3 eV of their top, the valence bands have maxima at the zone-boundary point k = (0, 0, 0.5) (one valley). Here k is in the reciprocal axes of the conventional cell. Valleys with a barrier of under 15 meV between them count as one.", "The undoped values hang on the gap, and the coefficient above all on the assumption that electrons and holes have the same relaxation time. At 900 K they hold only for a perfect crystal, since a real one's defects can outnumber so few carriers. At 900 K the coefficient can be tens of μV/K off, since the sums count no state over 18 kT from the Fermi level. At 300 and 600 K the gap is too wide for the sums to give them.", "The values without an axis are for grains of all orientations side by side. It can conduct under 5% as well along b as it does at best, so the coefficient there is of little use, and a few carriers of the other sign can set it.", "The highest power factor is sought among the dopings of 10¹⁷ to 10²¹ per cm³ that give the coefficient the carriers' own sign, and leave the Fermi level within 0.5 eV of the gap. At 300, 600 and 900 K it is still rising at one of those limits.", "The remaining notes are on the crystal's structure and ground state.", "Another structure of this formula, one from the Materials Project in space group Imma, lies 32 meV per atom below the crystal."], "on_the_method": {"known_error": "In our only tests with gaps over 1 eV in r²SCAN, on three oxides and TiCoSb, whose gaps reach 2.2 eV, it fell short of all 14 measured coefficients, typically by a third."}}, "run_times": {"this_property": ["r²SCAN+SOC single point with band energies, 2 runs (7 atoms, 120 k-points): 9 s (bands at 92 k-points) and 17 s (bands at 222 k-points) on 16 vCPUs (AMD EPYC).", "r²SCAN+SOC single point with band energies (7 atoms, 120 k-points, bands at 40 k-points): 14 s on 4 vCPUs (AMD EPYC).", "BoltzTraP2, band interpolation and Boltzmann transport (7 atoms, 7 bands, 314 irreducible k-points): 7 s on 4 vCPUs (Intel Xeon).", "BoltzTraP2, band interpolation and search for valleys (7 atoms, 7 bands, 314 irreducible k-points): 4 s on 4 vCPUs (Intel Xeon).", "Together these used 8.6 vCPU-minutes."]}}